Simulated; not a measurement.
{"formula": "Cs4TlSbCl12", "space_group": "I4_1/amd", "property": "surface energy and band edges", "of": {"face": "(1 1 2)", "termination": "Cs2Cl6, with TlSb at 1.45 Å beneath it as cut"}, "method": {"name": "r²SCAN+rVV10 on a slab, with HSE06 for the band edges that are marked so", "program": "dft", "known_error": "In our tests on ten faces, ionisation energies were on average 0.4 eV off in HSE06 and 0.8 in r²SCAN, and up to 1.1 and 1.7 too low (MgO), and seven faces' affinities 0.3 and 0.4 eV off on average, and up to 0.9 and 1.2; the surface energy is untested."}, "notes": ["The cut breaks 13.0 Cs–Cl (3.48 to 3.81 Å) bonds per nm², for the two new faces together.", "The slab is bare and stoichiometric. A learned potential (PET-OMat) chose its cut and starting positions, from which r²SCAN+rVV10 relaxed it, with its middle held. A reconstruction may have been missed.", "The remaining notes are on the crystal's structure and ground state.", "The gap of a halide in r²SCAN+rVV10 is typically 25 to 35% too narrow, by our tests."], "caution": "The crystal's structure or ground state is in some doubt; see the notes after the results.", "values": {"surface_energy_J_per_m2": 0.17, "ionisation_energy_eV": 6.54, "electron_affinity_eV": 5.33, "ionisation_energy_hse06_eV": 6.99, "electron_affinity_hse06_eV": 5.06, "gap_at_face_eV": 1.2, "tensile_surface_stress_averaged_over_directions_N_per_m": 0.0, "outer_atoms_move_out_from_slab_middle_A": {"Cs": {"least": -0.19, "greatest": 0.03}, "Cl": 0.0}}, "structure": {"origin_choice": 2, "cell": {"a": 10.295, "c": 20.681}, "sites": [["Cs", "16f", 0.2282, 0, 0], ["Tl", "4a", 0, 0.75, 0.125], ["Sb", "4b", 0, 0.25, 0.375], ["Cl", "8e", 0, 0.25, 0.2591], ["Cl", "8e", 0, 0.25, 0.7494], ["Cl", "16h", 0, -0.0036, 0.871], ["Cl", "16h", 0, 0.0173, 0.3762]], "relaxed_in": "r²SCAN+rVV10", "starting_structure": "a calculated one from the Materials Project", "slab": {"atoms": 108, "thickness_A": 17.9, "surface_cell": {"a": 12.65, "b": 14.56, "gamma": 90.0}}}, "ground_state": {"method": "r²SCAN+rVV10", "program": "dft", "energy_above_hull_meV_per_atom": 0, "magnetic_order": "none"}, "notes_on_the_results": {"notes": ["The values leave out spin–orbit coupling, which takes the crystal's gap from 1.20 to 1.20 eV, and can move both band edges.", "The remaining notes are on the crystal's structure and ground state.", "Learned potentials relaxed some other structures of this formula and put them higher, and DFT didn't calculate them, so one may still be lower."]}, "run_times": {"this_property": ["The learned potential PET-OMat, first guess at the structure, which DFT may not use (36 atoms): 12 s on 4 vCPUs (AMD EPYC).", "The learned potential PET-OMat, screening and relaxations of candidate slabs, 4 runs: from 67 s (at most 128 atoms, 1 face) to 10 min (at most 128 atoms, 12 faces) on 16 vCPUs, summing to 19 min.", "r²SCAN+rVV10 relaxation in a fixed cell, 10 runs (cell with vacuum): from 51 s (72 atoms, 4 k-points, 5 steps) to 3.2 min (108 atoms, 6 k-points, 5 steps) on 16 vCPUs, summing to 16 min.", "r²SCAN+rVV10 single point, 18 runs: from 15 s (36 atoms, 20 k-points) to 2.5 min (108 atoms, 6 k-points, cell with vacuum) on 16 vCPUs, summing to 16 min.", "r²SCAN+rVV10 single point, 2 runs (36 atoms): 17 s (12 k-points) and 42 s (16 k-points) on 4 vCPUs.", "r²SCAN+rVV10 single point with band energies, 6 runs: from 11 s (36 atoms, 16 k-points, bands at 1 k-point) to 6.0 min (108 atoms, 6 k-points, bands at 12 k-points, cell with vacuum) on 16 vCPUs (AMD EPYC), summing to 17 min.", "r²SCAN+rVV10 single point with band energies (36 atoms, 9 k-points, bands at 1 k-point): 9 s on 4 vCPUs (AMD EPYC).", "HSE06 single point (36 atoms, 9 k-points): 20 s on 32 vCPUs (AMD EPYC).", "HSE06 single point, 4 runs (72 atoms, cell with vacuum): from 44 s (1 k-point) to 3.7 min (4 k-points) on 16 vCPUs (AMD EPYC), summing to 7.4 min.", "Together these used 20 vCPU-hours.", "These runs were for 5 cuts of its faces together."]}}